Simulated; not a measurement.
{"formula": "V2Ru2Ge", "space_group": "R-3m", "property": "Bader charges", "method": {"name": "r²SCAN, with Bader's analysis of the density", "program": "our DFT code", "known_error": "In our tests on over 100 crystals, our DFT code's and VASP's mean charges of an element differed by 0.01 e in the median, and by about 0.3 e at most, in perchlorates, where our DFT code's match a calculation with all the electrons."}, "notes": ["A Bader charge is not an oxidation state: in a salt it's usually smaller, and in an alloy it also counts how the atoms share the space.", "Our own script averages the atoms' charges, and gives any maximum of the density on a bond between two like atoms of a non-metal or metalloid to those atoms.", "Electrons between the atoms, as in an electride, count as an atom's unless the density has a maximum there."], "values": {"mean_charges_e": {"V": 0.89, "Ru": -0.84, "Ge": -0.11}, "mean_basin_volumes_Å3": {"V": 10.0, "Ru": 16.4, "Ge": 13.4}}, "structure": {"cell": {"a": 4.165, "c": 13.235}, "sites": [["V", "6c", 0, 0, 0.2013], ["Ru", "6c", 0, 0, 0.3987], ["Ge", "3a", 0, 0, 0]], "relaxed_in": "r²SCAN", "starting_structure": "a calculated one from the Alexandria database"}, "ground_state": {"method": "r²SCAN", "program": "our DFT code", "energy_above_hull_meV_per_atom": 6, "magnetic_order": "none"}, "run_times": {"this_property": ["Our DFT code, r²SCAN single point with Bader charges (5 atoms, 1,600 k-points): 15 s on 4 vCPUs (AMD EPYC)."]}}